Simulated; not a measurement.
{"formula": "Y2Ga2Sn", "space_group": "Cmmm", "property": "plasma frequency and Fermi velocity", "method": {"name": "r²SCAN", "program": "The DFT code and BoltzTraP2 26.3.1", "known_error": "In our tests on 28 metals, its plasma frequencies missed the measured ones by 13% in the median and were mostly too high, most of all in the magnets Fe and FeSn, at 1.7 and 2.6 times the measured."}, "notes": ["BoltzTraP2 interpolated the bands from 302 irreducible k-points. The sums over the Fermi surface are at 300 K, without spin–orbit coupling. The plasma frequency is Drude's, unscreened. All electrons are taken to have one mean free path λ, which isn't calculated. Correlations that make electrons heavier are left out."], "caution": "The crystal's structure or ground state is in some doubt; see the notes after the results.", "structure": {"cell": {"a": 4.064, "b": 13.696, "c": 4.174}, "sites": [["Y", "4i", 0, 0.1306, 0], ["Ga", "4j", 0, 0.2992, 0.5], ["Sn", "2c", 0.5, 0, 0.5]], "relaxed_in": "r²SCAN", "starting_structure": "a calculated one from the Alexandria database"}, "values": {"plasma_frequency_eV": 3.43, "rms_fermi_velocity_1e5_m_per_s": 4.75, "resistivity_times_mean_free_path_1e-16_ohm_m2": 21.9, "lowest_plasma_frequency_eV": 3.1, "highest_plasma_frequency_eV": 3.6, "resistivity_times_mean_free_path_along_best_axis_1e-16_ohm_m2": 19.8, "resistivity_times_mean_free_path_along_worst_axis_1e-16_ohm_m2": 23.4}, "ground_state": {"method": "r²SCAN", "program": "dft", "energy_above_hull_meV_per_atom": 79, "magnetic_order": "none"}, "notes_on_the_results": {"notes": ["The plasma frequency is 3.60 eV along a, 3.57 along b and 3.10 along c, with a root mean square of 3.43. On their own k-mesh, these sums have 0.46 states per eV and atom at the Fermi level.", "The resistivity times λ is 19.8 × 10⁻¹⁶ Ω m² along a, 22.9 along b and 23.4 along c, with a harmonic mean of 21.9.", "The remaining notes are on the crystal's structure and ground state.", "Another structure of this formula, one from OQMD in space group P4/mbm, lies 29 meV per atom below the crystal."]}, "run_times": {"this_property": ["r²SCAN single point with band energies, 3 runs (5 atoms, 400 k-points): from 12 s (bands at 320 k-points) to 23 s (bands at 302 k-points) on 4 vCPUs (Intel Xeon), summing to 53 s.", "BoltzTraP2, band interpolation and Boltzmann transport, 2 runs (5 atoms, 5 bands): 6 s (132 irreducible k-points) and 6 s (302 irreducible k-points) on 4 vCPUs (Intel Xeon).", "Together these used 4.3 vCPU-minutes."]}}